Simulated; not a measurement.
{"step": "Al(CH2CHCH2)I2* → AlI2* + CH2CHCH2*", "face": "IrAl(110)", "about": "Part of a network of reactions for the thermal atomic layer deposition of IrAl on itself. The slab was cut from the crystal at rev-vdW-DF2's lattice (a = 3.006 Å), and is 6.5 Å thick, with its lowest 50% of atoms held and Al and Ir outermost. In rev-vdW-DF2 it had the lowest surface energy, by only 1 to 3%, of 8 endings of 5 low-index faces that aren't polar, each in its smallest cell, at chemical potentials midway between those of the film's equilibria with its two neighbouring solids. In rev-vdW-DF2's tests of this slab with Cl, CO and an adatom, a finer k-mesh than the energies' moved an energy of adsorption by up to 0.04 eV (2.2%), a wider cell (where the site was the same) by 0.02 eV (1.0%), and more held layers by 0.08 eV (4.1%), where the percentages are of those energies' mean size.", "method": "Plane-wave PAW DFT in our DFT code. rev-vdW-DF2 made the structures and vibrations, from starts that learned potentials proposed, and r²SCAN+rVV10, optB88-vdW and RPBE are single points on those structures. optB88-vdW is close kin to rev-vdW-DF2, so their agreement shows little, and RPBE has no dispersion, so it binds large fragments too weakly. A star marks what is adsorbed. Each fragment is alone in its cell on a clean face, where a film that grows is crowded and rough. Energies are electronic, with no zero-point energy unless they say so. The slab is Al32Ir32, with its lowest 32 atoms held, in a cell of 1.02 nm² by 25 Å, with a dipole correction. Its k-mesh is 2×2 shifted for structures and 3×3 for energies, which are extrapolated from a Gaussian smearing of 0.2 eV. Each energy had a search for lower electronic states. rev-vdW-DF2's also tested for a magnet, and the other methods have spin only where it found one. Wavenumbers are with the slab held still, so by the reduced mass the stretch of a bond to one of its atoms is too low, by up to about half where that atom is much the lighter. Reactants and products are each at their lowest found, and apart, from runs that aren't among those timed here. Free molecules and solids were relaxed in rev-vdW-DF2 too, in cells and meshes of their own, and each method has one cutoff for them and the slab. Atoms count as bonded within 1.22 times the sum of their covalent radii plus 0.1 Å, and hollows of different stacking aren't told apart.", "search": "The learned potential PET-MAD began 32 scans, and refined the lowest, which it also tried at 24 other places. Another learned potential climbed from 32 copies of the lowest tops. DFT tried 3 of the lowest paths, and a lower one may exist. Moves between sites and conformers are taken to be faster than the step. One calculator jumped between all these structures, which is the likely cause of any warning on its trajectory's energy.", "known_errors": ["Against 15 barriers of small molecules on Ru, Rh, Ir and NiAl, derived from measurements (three are those of functionals that match molecular beams, one of them RPBE), the mean absolute error was 0.41 eV (46% of the mean size) in rev-vdW-DF2, 0.50 (55%) in r²SCAN+rVV10, 0.35 (39%) in optB88-vdW and 0.16 (18%) in RPBE. On average rev-vdW-DF2 put the 7 from the gas 0.56 eV (77%) too low, the 5 splittings on the surface 0.29 eV (31%) too low and the 3 recombinations 0.28 eV (22%) too high. In rev-vdW-DF2, 29 differences between them of over 0.2 eV (0.87 on average) were 58% off, and 86% had the right sign. So rev-vdW-DF2 missed our pass mark (0.2 eV and 25%, with differences under 50% off and 85% right in sign). RPBE met it. Trends between faces are barely tested. No measured case had a halogen, a precursor or a large ligand, or was on Mo or a silicide.", "In all 26 whole reactions that were checked against tabulated enthalpies (of metal halides, carbonyls and RuO₄), all four methods put the way from the gaseous precursor to the film too far uphill, by a mean 1.6 to 1.9 eV a molecule (47% to 57% of the mean size). Their spread doesn't show this error, and how it's shared among the steps is unknown.", "A random 162 steps were searched again on PET-MAD alone, about three times as hard and from another seed. In rev-vdW-DF2 its top was over 0.1 eV lower (about 14% of a typical barrier) in 24, and that much higher in 11. Only 10 of the lower ones were converged saddles that lead to the products, and those were at most 0.5 eV lower.", "As a test of the program alone, VASP made r²SCAN+rVV10 single points on the same structures for 1099 steps of smaller fragments without spin. Its barriers differed from our DFT code's by a mean 0.004 eV (0.6% of their mean size), and by at most 0.03."], "outcome": "The top is a saddle that was converged on DFT's forces, with a negative curvature along its mode. DFT relaxations from its two sides gave the structures before and after it. Those could stop at 0.05 eV/Å, so either may be a shelf and no true minimum.", "top_above_the_reactants_eV": {"rev-vdW-DF2": 1.0, "r²SCAN+rVV10": 1.14, "optB88-vdW": 0.88, "RPBE": 0.65, "range": "0.49 eV, 53% of their mean size (0.26 eV without RPBE)"}, "top_above_the_free_molecule_eV": {"rev-vdW-DF2": -2.72, "r²SCAN+rVV10": -3.04, "optB88-vdW": -2.68, "RPBE": -1.29, "range": "1.75 eV, 72% of their mean size (0.36 eV without RPBE)", "signs": "agree"}, "reaction_energy_eV": {"rev-vdW-DF2": -0.02, "r²SCAN+rVV10": 0.02, "optB88-vdW": 0.03, "RPBE": -0.28, "range": "0.31 eV, of values near zero (0.05 eV without RPBE)", "signs": "too near zero to tell"}, "rates": {"about": "By transition-state theory, at kT/h over the highest in free energy of the top and the two sides, with no tunnelling, diffusion or count of equivalent paths. Where two fragments meet, a constant is per site, and is to be multiplied by both coverages. The adsorbate's atoms vibrate harmonically on a rigid slab, with imaginary modes and those under 50 cm⁻¹ raised to that, which understates the entropy of what is loosely bound.", "°C": [200, 300, 400], "forward": {"rev-vdW-DF2_zero_point_change_to_the_top_eV": -0.01, "rev-vdW-DF2_prefactor_over_the_top_at_300_°C_per_s": "2.1e+13", "log10_rate_constant_per_s": {"rev-vdW-DF2": [2.8, 4.7, 6.0], "r²SCAN+rVV10": [1.2, 3.4, 4.9], "optB88-vdW": [4.1, 5.7, 6.9], "RPBE": [6.5, 7.8, 8.6], "range": [5.3, 4.4, 3.7], "range_without_RPBE": [2.9, 2.3, 2.0]}}, "backward": {"rev-vdW-DF2_zero_point_change_to_the_top_eV": -0.03, "rev-vdW-DF2_prefactor_over_the_top_at_300_°C_per_s": "1.9e+13", "log10_rate_constant_per_s": {"rev-vdW-DF2": [2.7, 4.6, 6.0], "r²SCAN+rVV10": [1.6, 3.7, 5.1], "optB88-vdW": [4.5, 6.1, 7.2], "RPBE": [3.7, 5.4, 6.7], "range": [2.9, 2.4, 2.1], "range_without_RPBE": [2.9, 2.4, 2.1]}}, "from_the_gas": {"about": "Of an ideal gas that is trapped at every collision, and then either leaves or takes this step, on 15 sites a nm².", "collisions_per_site_and_s_at_10_Pa": [4500.0, 4100.0, 3800.0], "log10_chance_per_collision": {"rev-vdW-DF2": [0.0, 0.0, 0.0], "r²SCAN+rVV10": [0.0, 0.0, 0.0], "optB88-vdW": [0.0, 0.0, 0.0], "RPBE": [0.0, 0.0, 0.0], "range": [0.0, 0.0, 0.0], "range_without_RPBE": [0.0, 0.0, 0.0]}}}, "in_rev-vdW-DF2": {"apart": {"Al(CH2CHCH2)I2*": "Al to 2 Al and 1 Ir; C to 1 Ir (×2); I to 1 Ir (×2)", "AlI2*": "Al to 2 Al and 1 Ir; I to 1 Ir", "CH2CHCH2*": "C to 1 Ir (×3)"}, "along_the_path": {"before": {"eV_against_the_top_on_the_structures_mesh": -0.76, "parting_Al1–C7_Å": 2.02, "bonded": "Al to 1 Al and 1 Ir; C to 1 Ir (×2); I to 1 Ir"}, "top": {"eV_against_the_top_on_the_structures_mesh": 0.0, "parting_Al1–C7_Å": 3.97, "bonded": "Al to 1 Ir; C to 1 Ir; I to 1 Ir"}, "after": {"eV_against_the_top_on_the_structures_mesh": -0.93, "parting_Al1–C7_Å": 4.98, "bonded": "Al to 1 Ir; C to 1 Ir (×3); I to 1 Ir"}}, "at_the_top": {"bonds_to_the_slab_Å": {"Al1–Ir(s)": [2.35], "C2–Ir(s)": [2.2], "I11–Ir(s)": [2.8]}, "own_bonds_Å": {"C2–C5": 1.48, "C5–C7": 1.34, "Al1–I10": 2.5, "Al1–I11": 2.7}, "bader_charge_e": 0.5, "bader_charges_e": {"Al1": 1.85, "C2": -0.12, "C5": -0.03, "C7": -0.07, "I10": -0.69, "I11": -0.45}, "work_function_eV": {"clean": 5.22, "with_it": 5.01}, "d_band_centre_of_the_bonded_atoms_when_clean_eV": -1.69, "largest_move_of_a_slab_atom_Å": 0.14, "wavenumbers_cm-1": "52i 16 25 33 52 75 87 96 108 118 132 246 252 342 437 467 645 717 863 917 952 1019 1076 1176 1277 1378 1416 1589 2935 2980 2999 3031 3123", "structure_Å": "Al1 0.00 0.00 2.15; C2 3.72 -2.16 2.10; H3 3.27 -1.22 2.44; H4 4.77 -2.14 2.41; C5 3.02 -3.32 2.68; H6 3.49 -4.31 2.55; C7 1.87 -3.27 3.39; H8 1.39 -2.31 3.62; H9 1.40 -4.17 3.80; I10 0.67 1.03 4.33; I11 -1.70 -2.04 2.62; Ir(s) 0.34 0.16 -0.17; Ir(s) 3.81 -2.27 -0.10; Ir(s) -1.40 -2.31 -0.15"}}, "notes": ["No barrier was sought between the gas and its adsorbed state."], "run_times": ["a search for a fragment's poses with the learned potential PET-MAD (75 atoms): 430 s on 16 vCPUs (AMD EPYC).", "a search for a step's saddles with the learned potential PET-MAD (75 atoms): 1,514 s on 16 vCPUs (Intel Xeon).", "rev-vdW-DF2 search for a saddle and its ends in our DFT code, with the learned potential PET-MAD choosing the steps, 2 runs (75 atoms): 556 to 1,732 s each on 16 vCPUs (AMD EPYC, Intel Xeon).", "rev-vdW-DF2 relaxation of a slab in our DFT code (64 atoms): 18 s on 16 vCPUs (AMD EPYC).", "rev-vdW-DF2 single point on a slab in our DFT code, with a search for lower electronic states, 3 runs (64 to 75 atoms): 13 to 178 s each on 16 vCPUs (AMD EPYC).", "r²SCAN+rVV10 single point on a slab in our DFT code, with a search for lower electronic states, 2 runs (64 to 75 atoms): 79 to 165 s each on 16 vCPUs (AMD EPYC).", "optB88-vdW single point on a slab in our DFT code, with a search for lower electronic states, 2 runs (64 to 75 atoms): 30 to 42 s each on 16 vCPUs (AMD EPYC).", "RPBE single point on a slab in our DFT code, with a search for lower electronic states, 2 runs (64 to 75 atoms): 19 to 27 s each on 16 vCPUs (AMD EPYC).", "searches for saddles and their ends with a learned potential, and not DFT (75 atoms): 7 s on one shared H100.", "rev-vdW-DF2 force constants of an adsorbate by finite differences in our DFT code, 2 runs (75 atoms): 294 to 604 s each on 16 vCPUs (AMD EPYC, Intel Xeon)."]}